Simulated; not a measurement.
{"fragment": "SiO", "formula": "SiO", "face": "hexagonal MoSi₂(10-11)", "about": "Part of a network of reactions for the thermal atomic layer deposition of MoSi2 on itself. The slab was cut from the crystal at rev-vdW-DF2's lattice (a = 4.612, c = 6.600 Å), and is 6.8 Å thick, with its lowest 45% of atoms held and Si outermost. In rev-vdW-DF2 it had the lowest surface energy, by only 0.7%, of 24 endings of 6 low-index faces that aren't polar, each in its smallest cell, at chemical potentials midway between those of the film's equilibria with its two neighbouring solids. In rev-vdW-DF2's tests of this slab with Cl, CO and an adatom, a finer k-mesh than the energies' moved an energy of adsorption by up to 0.02 eV (1.5%), a wider cell (where the site was the same) by 0.02 eV (1.3%), and more held layers by 0.03 eV (2.0%), where the percentages are of those energies' mean size. The solid MoSi2 of a cycle's reactions is the usual form, against which this one's static energy is +0.028 eV an atom in rev-vdW-DF2. The film is taken to be this form of the crystal, though it may grow in another, or be amorphous.", "method": "Plane-wave PAW DFT. rev-vdW-DF2 made the structures and vibrations, from starts that learned potentials proposed, and r²SCAN+rVV10, optB88-vdW and RPBE are single points on those structures. optB88-vdW is close kin to rev-vdW-DF2, so their agreement shows little, and RPBE has no dispersion, so it binds large fragments too weakly. A star marks what is adsorbed. Each fragment is alone in its cell on a clean face, where a film that grows is crowded and rough. Energies are electronic, with no zero-point energy unless they say so. The slab is Mo18Si42, with its lowest 27 atoms held, in a cell of 1.07 nm² by 22.5 Å, with a dipole correction. Its k-mesh is 2×2 shifted for structures and 3×3 for energies, which are extrapolated from a Gaussian smearing of 0.2 eV. Each energy had a search for lower electronic states. rev-vdW-DF2's also tested for a magnet, and the other methods have spin only where it found one. Free molecules and solids were relaxed in rev-vdW-DF2 too, in cells and meshes of their own, and each method has one cutoff for them and the slab. Atoms count as bonded within 1.22 times the sum of their covalent radii plus 0.1 Å, and hollows of different stacking aren't told apart. Wavenumbers are with the slab held still, so by the reduced mass the stretch of a bond to one of its atoms is too low, by up to about half where that atom is much the lighter.", "search": "The learned potential PET-MAD relaxed 40 starts, which were made by docking it at random sites. It then tried 16 changes to the lowest. Another learned potential relaxed 48 more starts. DFT relaxed 5 of the proposed structures.", "known_errors": ["Against 9 binding energies of H, O and small molecules on Ru, Rh and Ir, derived from measurements, the mean absolute error was 0.33 eV (29% of the mean size) in rev-vdW-DF2, 0.49 (43%) in r²SCAN+rVV10, 0.33 (29%) in optB88-vdW and 0.29 (25%) in RPBE. In rev-vdW-DF2, all of them were too strong. RPBE's error is mostly that of NH₃ and two alkanes, which it binds too weakly or not at all. In rev-vdW-DF2, 7 differences between them of over 0.2 eV (0.61 on average) were 25% off, and 100% had the right sign. So rev-vdW-DF2 missed our pass mark (0.2 eV and 25%, with differences under 50% off and 85% right in sign). Trends between faces are barely tested. No measured case had a halogen, a precursor or a large ligand, or was on Mo or a compound.", "No measured case had B, Si, P, a bare cluster or a C–C scission, and the error in an energy of formation grows with each atom.", "A random 75 early fragments were searched again, about three times as hard and from another seed. In rev-vdW-DF2 that found a state over 0.1 eV lower (3% of a mean formation energy) in 6 of them, by at most 0.8 eV. The larger ones among them had had about 50 to 65 starts on PET-MAD, where later ones have 112."], "adsorption_energy_eV": {"reaction": "SiO(g) → SiO*", "rev-vdW-DF2": -2.71, "r²SCAN+rVV10": -3.06, "optB88-vdW": -2.62, "RPBE": -2.0, "range": "1.06 eV, 41% of their mean size (0.44 eV without RPBE)", "signs": "agree"}, "formation_energy_eV": {"reaction": "H2O(g) + SiH4(g) → SiO* + 3 H2(g)", "rev-vdW-DF2": -1.4, "r²SCAN+rVV10": -1.3, "optB88-vdW": -1.39, "RPBE": -0.65, "range": "0.75 eV, 63% of their mean size (0.10 eV without RPBE)", "signs": "agree"}, "desorption": {"about": "Whole, by detailed balance with an ideal gas, assuming that every collision sticks with no barrier, on 15 sites a nm². It may react sooner. The adsorbate's atoms vibrate harmonically on a rigid slab, with imaginary modes and those under 50 cm⁻¹ raised to that, which understates the entropy of what is loosely bound.", "°C": [200, 300, 400], "rev-vdW-DF2_zero_point_change_on_adsorbing_eV": 0.04, "free_energy_of_adsorption_at_10_Pa_eV": {"rev-vdW-DF2": [-1.47, -1.22, -0.98], "r²SCAN+rVV10": [-1.82, -1.57, -1.33], "optB88-vdW": [-1.39, -1.14, -0.89], "RPBE": [-0.77, -0.52, -0.27]}, "log10_rate_constant_per_s": {"rev-vdW-DF2": [-11.6, -6.7, -3.3], "r²SCAN+rVV10": [-15.3, -9.8, -5.9], "optB88-vdW": [-10.7, -5.9, -2.6], "RPBE": [-4.1, -0.5, 2.0], "range": [11.2, 9.3, 7.9], "range_without_RPBE": [4.6, 3.9, 3.3]}}, "in_rev-vdW-DF2": {"bonded": "O to 1 Mo and 1 Si; Si to 2 Mo and 1 Si", "bonds_to_the_slab_Å": {"O1–Si(s)": [1.73], "O1–Mo(s)": [2.25], "Si2–Si(s)": [2.57], "Si2–Mo(s)": [2.81, 2.81]}, "own_bonds_Å": {"O1–Si2": 1.77}, "bader_charge_e": -0.89, "bader_charges_e": {"O1": -1.58, "Si2": 0.69}, "work_function_eV": {"clean": 5.07, "with_it": 5.02}, "d_band_centre_of_the_bonded_atoms_when_clean_eV": -0.19, "largest_move_of_a_slab_atom_Å": 0.47, "wavenumbers_cm-1": "144 182 237 302 405 615", "poses_and_their_eV_above_it_on_the_structures_mesh": [["O to 1 Mo and 1 Si; Si to 2 Mo and 1 Si", 0.0], ["O to 1 Si; Si to 2 Mo and 4 Si", 0.16], ["O to 1 Si; Si to 1 Mo and 4 Si", 0.19], ["O to 1 Si; Si to 2 Mo and 4 Si", 0.29], ["O to 1 Si; Si to 1 Mo and 4 Si", 0.42]], "structure_Å": "O1 0.00 0.00 0.61; Si2 1.52 -0.87 0.83; Mo(s) 0.92 1.02 -1.17; Si(s) -1.59 -0.46 0.09; Mo(s) 2.30 -1.85 -1.68; Si(s) 3.37 0.35 -0.49"}, "run_times": ["a search for a fragment's poses with the learned potential PET-MAD (62 atoms): 137 s on 16 vCPUs (Intel Xeon).", "relaxations with a learned potential, and not DFT (62 atoms): 6 s on one shared H100.", "rev-vdW-DF2 relaxation of a slab, 6 runs (60 to 62 atoms): 35 to 76 s each on 16 vCPUs (AMD EPYC, Intel Xeon).", "rev-vdW-DF2 single point on a slab, with a search for lower electronic states, 3 runs (60 to 62 atoms): 17 to 202 s each on 16 vCPUs (AMD EPYC).", "r²SCAN+rVV10 single point on a slab, with a search for lower electronic states, 2 runs (60 to 62 atoms): 57 to 61 s each on 16 vCPUs (AMD EPYC).", "optB88-vdW single point on a slab, with a search for lower electronic states, 2 runs (60 to 62 atoms): 47 to 101 s each on 16 vCPUs (Intel Xeon).", "RPBE single point on a slab, with a search for lower electronic states, 2 runs (60 to 62 atoms): 26 to 34 s each on 16 vCPUs (Intel Xeon).", "rev-vdW-DF2 force constants of an adsorbate by finite differences in the DFT code (62 atoms): 156 s on 16 vCPUs (AMD EPYC)."]}